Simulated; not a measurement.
{"formula": "Sc3AlN2", "space_group": "P6_3/mmc", "property": "shifts of the vibrations at Γ with pressure", "method": {"name": "harmonic modes at Γ, from force constants by perturbation theory in r²SCAN, in cells with 2% less and more volume, with the shape and atoms relaxed", "program": "The DFT code, with our own scripts for the modes and their slopes", "known_error": "In our only test on a metal, Sb, the slope was nearly twice the measured one, while in 14 insulators without moments, half of 62 measured slopes, all under 10 cm⁻¹ per GPa, were met within 0.4."}, "notes": ["A Grüneisen parameter is −d ln ν/d ln V, and a slope is that times the frequency over the bulk modulus, both at zero pressure and 0 K.", "In our tests, two codes' Grüneisen parameters differed by up to 0.15 for lines above 170 cm⁻¹, and mostly by up to 0.4 for those from 90 to 150, and none under 90 was compared. For a line near 90 cm⁻¹ that pressure softens fast, they were −5.9 and −4.4.", "In our tests on 20 non-magnetic metals in r²SCAN, 1.5 times the k-points along each axis changed the highest line's Grüneisen parameter by 3% or less in 18, and by 10 and 14% in the other two.", "The k-points can move a metal's low modes far: in our tests a denser mesh raised one by half in one metal, and made a large imaginary one real in another."], "caution": "Some of these results are doubtful; see the notes after them.", "values": {"highest_mode_slope_cm-1_per_GPa": 4.5, "highest_mode_gruneisen_parameter": 1.07, "least_gruneisen_parameter_of_modes_from_50_cm-1": 0.99, "modes": [{"frequency_cm-1": 67, "symmetry": "E2u", "allowed_in": "neither Raman nor infrared", "gruneisen_parameter": 1.5, "slope_cm-1_per_GPa": 0.7, "kinetic_energy_and_motion": "Sc 83%, N 17%"}, {"frequency_cm-1": 112, "symmetry": "E2g", "allowed_in": "Raman", "gruneisen_parameter": 1.3, "slope_cm-1_per_GPa": 1.1, "kinetic_energy_and_motion": "Al 54%, Sc 42%"}, {"frequency_cm-1": 115, "symmetry": "B2u", "allowed_in": "neither Raman nor infrared", "gruneisen_parameter": 1.8, "slope_cm-1_per_GPa": 1.5, "kinetic_energy_and_motion": "Sc 86%"}, {"frequency_cm-1": 156, "symmetry": "E1u", "allowed_in": "infrared", "gruneisen_parameter": 1.6, "slope_cm-1_per_GPa": 1.9, "kinetic_energy_and_motion": "Al 82%, Sc 15%"}, {"frequency_cm-1": 157, "symmetry": "E1g", "allowed_in": "Raman", "gruneisen_parameter": 1.4, "slope_cm-1_per_GPa": 1.6, "kinetic_energy_and_motion": "Sc 91%"}, {"frequency_cm-1": 182, "symmetry": "E2g", "allowed_in": "Raman", "gruneisen_parameter": 1.65, "slope_cm-1_per_GPa": 2.2, "kinetic_energy_and_motion": "Sc 49%, Al 46%"}, {"frequency_cm-1": 185, "symmetry": "B1g", "allowed_in": "neither Raman nor infrared", "gruneisen_parameter": 0.99, "slope_cm-1_per_GPa": 1.4, "kinetic_energy_and_motion": "Sc 53%, Al 43%"}, {"frequency_cm-1": 230, "symmetry": "E2u", "allowed_in": "neither Raman nor infrared", "gruneisen_parameter": 1.38, "slope_cm-1_per_GPa": 2.4, "kinetic_energy_and_motion": "Sc 100%"}, {"frequency_cm-1": 231, "symmetry": "E1u", "allowed_in": "infrared", "gruneisen_parameter": 1.42, "slope_cm-1_per_GPa": 2.5, "kinetic_energy_and_motion": "Sc 97%"}, {"frequency_cm-1": 263, "symmetry": "A1g", "allowed_in": "Raman", "gruneisen_parameter": 1.19, "slope_cm-1_per_GPa": 2.3, "kinetic_energy_and_motion": "Sc 92%"}, {"frequency_cm-1": 280, "symmetry": "A2u", "allowed_in": "infrared", "gruneisen_parameter": 1.87, "slope_cm-1_per_GPa": 3.9, "kinetic_energy_and_motion": "Al 73%, Sc 27%"}, {"frequency_cm-1": 331, "symmetry": "B1g", "allowed_in": "neither Raman nor infrared", "gruneisen_parameter": 1.89, "slope_cm-1_per_GPa": 4.7, "kinetic_energy_and_motion": "Al 57%, Sc 40%"}, {"frequency_cm-1": 388, "symmetry": "B2u", "allowed_in": "neither Raman nor infrared", "gruneisen_parameter": 1.38, "slope_cm-1_per_GPa": 4.0, "kinetic_energy_and_motion": "Sc 85%"}, {"frequency_cm-1": 399, "symmetry": "A2u", "allowed_in": "infrared", "gruneisen_parameter": 1.57, "slope_cm-1_per_GPa": 4.7, "kinetic_energy_and_motion": "Sc 59%, N 29%; stretches Sc–N"}, {"frequency_cm-1": 422, "symmetry": "A2u", "allowed_in": "infrared", "gruneisen_parameter": 1.12, "slope_cm-1_per_GPa": 3.5, "kinetic_energy_and_motion": "N 56%, Sc 43%; stretches Sc–N"}, {"frequency_cm-1": 437, "symmetry": "B2u", "allowed_in": "neither Raman nor infrared", "gruneisen_parameter": 1.11, "slope_cm-1_per_GPa": 3.6, "kinetic_energy_and_motion": "N 71%, Sc 29%; stretches Sc–N"}, {"frequency_cm-1": 456, "symmetry": "E1u", "allowed_in": "infrared", "gruneisen_parameter": 1.41, "slope_cm-1_per_GPa": 4.8, "kinetic_energy_and_motion": "N 83%, Sc 17%; stretches Sc–N"}, {"frequency_cm-1": 457, "symmetry": "E2u", "allowed_in": "neither Raman nor infrared", "gruneisen_parameter": 1.41, "slope_cm-1_per_GPa": 4.8, "kinetic_energy_and_motion": "N 83%, Sc 17%; stretches Sc–N"}, {"frequency_cm-1": 468, "symmetry": "E2g", "allowed_in": "Raman", "gruneisen_parameter": 1.31, "slope_cm-1_per_GPa": 4.6, "kinetic_energy_and_motion": "N 91%; stretches Sc–N"}, {"frequency_cm-1": 468, "symmetry": "E1g", "allowed_in": "Raman", "gruneisen_parameter": 1.31, "slope_cm-1_per_GPa": 4.6, "kinetic_energy_and_motion": "N 91%; stretches Sc–N"}, {"frequency_cm-1": 551, "symmetry": "B1g", "allowed_in": "neither Raman nor infrared", "gruneisen_parameter": 1.15, "slope_cm-1_per_GPa": 4.7, "kinetic_energy_and_motion": "N 93%; stretches Sc–N"}, {"frequency_cm-1": 569, "symmetry": "A1g", "allowed_in": "Raman", "gruneisen_parameter": 1.07, "slope_cm-1_per_GPa": 4.5, "kinetic_energy_and_motion": "N 92%; stretches Sc–N"}], "bulk_modulus_GPa": 134, "percent_change_of_axes_for_1_percent_of_volume": {"a": 0.33, "c": 0.34}}, "structure": {"cell": {"a": 3.196, "c": 19.712}, "sites": [["Sc", "2a", 0, 0, 0], ["Sc", "4f", "1/3", "2/3", 0.1271], ["Al", "2b", 0, 0, 0.25], ["N", "4f", "1/3", "2/3", 0.5678]], "relaxed_in": "r²SCAN", "starting_structure": "a calculated one from the Open Quantum Materials Database"}, "ground_state": {"method": "r²SCAN", "program": "dft", "energy_above_hull_meV_per_atom": 59, "magnetic_order": "none"}, "notes_on_the_results": {"notes": ["If it's really a metal, free electrons largely hide the infrared lines.", "A separate calculation of its harmonic spectrum, by frozen waves, found no imaginary mode at its own wavevectors."]}, "run_times": {"this_property": ["r²SCAN relaxation in a fixed cell, 5 runs (12 atoms, 768 k-points): from 11 s (3 steps) to 16 s (2 steps) on 16 vCPUs (Intel Xeon), summing to 64 s.", "r²SCAN DFPT Γ-point phonons with their ground state, 3 runs (12 atoms, 768 k-points): 4.1 to 8.8 min each on 16 vCPUs, summing to 20 min.", "Together these used 5.7 vCPU-hours."]}}